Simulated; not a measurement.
{"formula": "Ag2PO4", "space_group": "P2_1/m", "property": "magnetic ground state among collinear orders", "method": {"name": "r²SCAN", "program": "dft", "known_error": "On oxides and halides that come out as metals without a U in our tests, it told rightly whether a magnet has a net moment or is an antiferromagnet in 25 of 44, and gave moments to 32 of 38 that have no magnetic order. Its competing phases and elements may have used any of our builds. Put on one zero, their energies agreed within 0.13 meV per atom in nine of ten, but about one magnetic run in fifty ended in another state."}, "notes": ["The moments are spins alone, and a site's is that within a sphere whose radius is about 0.4 of its atom's shortest bond.", "A label such as Ag1 counts that element's sites, in the structure's order.", "Without a U, r²SCAN can turn an insulating oxide or halide with moments into a metal.", "r²SCAN can give a metal moments that are too large, or that the real one lacks, and can choose the wrong order."], "caution": "Some of these results are doubtful; see the notes after them.", "structure": {"cell": {"a": 6.001, "b": 5.95, "c": 6.188, "beta": 107.19}, "sites": [["Ag", "2e", 0.1375, 0.25, 0.0397], ["Ag", "2e", 0.6554, 0.25, 0.3943], ["P", "2e", 0.6269, 0.25, 0.8522], ["O", "2e", 0.3725, 0.25, 0.8439], ["O", "2e", 0.793, 0.25, 0.0982], ["O", "4f", 0.3134, 0.5443, 0.2775]], "relaxed_in": "r²SCAN", "starting_structure": "a calculated one from the Alexandria database"}, "values": {"magnetic_order": "ferromagnetic", "kind_of_order_is_decided_in_this_method": false, "net_moment_μB_per_formula_unit": 1.0, "magnetisation_T": 0.11, "site_moments_μB": {"Ag1": 0.27, "Ag2": 0.17, "O1": 0.08, "O2": 0.08, "O3": 0.15}, "spin_polarisation_at_fermi_level_percent": -84, "list_of_orders": [{"order": "parallel spins", "energy_meV_per_magnetic_atom": 0}, {"order": "spins opposed in none of the Ag1–Ag2 pairs at 3.23 Å, all of the Ag1–Ag1 pairs at 3.37 Å, all of the Ag1–Ag2 pairs at 4.12 Å and none of the Ag1–Ag1 pairs at 6.19 Å (0.2 μB on only half of the Ag)", "energy_meV_per_magnetic_atom": 2.8}, {"order": "spins opposed in none of the Ag1–Ag2 pairs at 3.23 Å, none of the Ag1–Ag1 pairs at 3.37 Å, all of the Ag1–Ag2 pairs at 4.12 Å and all of the Ag1–Ag1 pairs at 6.19 Å (0.2 μB on only half of the Ag)", "energy_meV_per_magnetic_atom": 5.0}]}, "ground_state": {"method": "r²SCAN", "program": "dft", "energy_above_hull_meV_per_atom": 106}, "notes_on_the_results": {"notes": ["By their coarse meshes of k-points, the list's energies can be several meV off.", "The polarisation is averaged over about 0.1 eV, and is negative since it favours the minority spin.", "The crystal's relaxation moved far from the starting structure.", "The crystal lies 106 meV per atom above another structure of this formula, one built by analogy with a form of Ag₂SO₄, in space group Fddd.", "The magnetic order is undecided, since the lowest states are too close to rank with confidence. One of them has opposed spins and no net moment, and the values are for another. The pairs that O bridges at over 140° are Ag–O–Ag at 4.48 Å (148°).", "This is the lowest state found from 30 collinear starts. The list's distances and energies, per Ag, are from rougher runs with fewer k-points, on the structure relaxed from parallel spins. With the two compared states relaxed and with the full k-points, the best other state lies 2.3 meV per Ag higher. The list leaves out further states, from +5.1 up.", "The majority spin has a gap of 2.35 eV, with the Fermi level within 0.05 eV of its lower edge."]}}